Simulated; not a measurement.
{"formula": "PCl5", "space_group": "C2/m", "property": "relaxed structure and formation energy", "method": {"name": "r²SCAN+rVV10", "program": "dft", "known_error": "On crystals of molecules or chains in our tests, it missed measured formation enthalpies by 0.07 eV per atom and volumes by 3% on average. Its competing phases and elements may have used any of our builds. Put on one zero, their energies agreed within 0.13 meV per atom in nine of ten, but about one magnetic run in fifty ended in another state."}, "notes": ["A learned potential took the relaxation's first steps, and DFT finished it. No distortion of lower symmetry was looked for, except any that an order of spins or orbitals brings, so the crystal may be unstable against one.", "The hull is built from a list of measured and predicted phases of these elements, in the same method. Most of those were relaxed by a learned potential and then loosely by DFT, which in a few left the potential's cell as it was.", "The cohesive energy is relative to free atoms, and not to free molecules.", "A label such as P1 counts that element's sites, in the structure's order.", "The formation energy is relative to black P (measured enthalpies usually start from red P or else from white P, which lies higher) and Cl₂ molecules.", "In a crystal of molecules, the gap in r²SCAN+rVV10 was typically 35 to 45% narrower than by G₀W₀ in our tests."], "structure": {"cell": {"a": 14.754, "b": 8.207, "c": 8.745, "beta": 122.63}, "sites": [["P", "2a", 0, 0, 0], ["P", "4i", 0.2356, 0, 0.7182], ["Cl", "2d", 0, 0.5, 0.5], ["Cl", "4i", 0.1629, 0, 0.0626], ["Cl", "4i", 0.2943, 0, 0.5636], ["Cl", "4i", 0.3561, 0, 0.9722], ["Cl", "8j", 0.0425, 0.1855, 0.2019], ["Cl", "8j", 0.1472, 0.1954, 0.6661]], "relaxed_in": "r²SCAN+rVV10", "before_relaxation": {"source": "a calculated one from the Materials Project", "space_group": "C2/m", "cell": {"a": 14.856, "b": 8.345, "c": 9.05, "beta": 122.6}, "sites": [["P", "2a", 0, 0, 0], ["P", "4i", 0.2347, 0, 0.7119], ["Cl", "2d", 0, 0.5, 0.5], ["Cl", "4i", 0.1619, 0, 0.0622], ["Cl", "4i", 0.2964, 0, 0.5682], ["Cl", "4i", 0.3513, 0, 0.9577], ["Cl", "8j", 0.0412, 0.1823, 0.1948], ["Cl", "8j", 0.147, 0.1915, 0.6595]]}}, "values": {"formation_energy_eV_per_atom": -0.825, "energy_above_hull_meV_per_atom": 0, "cohesive_energy_eV_per_atom": 2.51, "band_gap_eV": 2.31, "gap_is_direct": false, "least_direct_gap_eV": 2.4, "density_g_per_cm3": 2.33, "volume_Å3_per_atom": 24.77, "magnetic_order": "none", "dimensions_of_bonding": 0, "is_polar": false, "nearest_neighbours_Å": {"P–Cl": 1.96, "Cl–Cl": 3.11}, "neighbours": {"P1": "6 Cl (4 at 2.15 and 2 at 2.16 Å)", "P2": "4 Cl at 1.96 Å", "Cl1": "4 Cl at 3.11 Å", "Cl2, Cl3, Cl4, Cl5 and Cl6": "1 P at 1.96 to 2.16 Å"}, "lowest_mixture_of_other_formulas": [{"formula": "PCl7", "space_group": "Pnma", "share_of_atoms": 0.667, "formation_energy_eV_per_atom": -0.673, "structure_is_by_analogy": true}, {"formula": "PCl3", "space_group": "P2_12_12_1", "share_of_atoms": 0.333, "formation_energy_eV_per_atom": -0.875, "structure_is_by_analogy": true}], "energy_above_that_mixture_meV_per_atom": -84}, "measured": ["Measured on PCl5 (tetragonal, P4/n): density 2.12 g/cm³ (X-ray density, X-ray diffraction).", "Measured on PCl5 (P4/n): density 2.119 g/cm³ (293 K).", "Measured on PCl5 (P4/n): formation enthalpy -106 kcal/mol (relative to white phosphorus).", "Measured on PCl5 (P4/n): formation enthalpy -443.5 kJ/mol (298 K)."], "notes_on_the_results": {"notes": ["The strongest bonds, judged by their lengths, form separate PCl₆ and PCl₄ groups and single Cl atoms, and the shortest contact between those is Cl–Cl at 3.11 Å.", "Another structure of this formula, a measured one (COD 1538496) in space group P4/n, made of separate PCl₄ and PCl₆ groups, lies 8 meV per atom above the crystal.", "The relaxed crystal is itself among the listed phases, one from the Materials Project, and the Materials Project or the COD lists a sample in its space group.", "No moments survive from a start with parallel spins.", "The band gap is indirect, from the zone-boundary point k = (0.5, 0.5, 0) to Γ. The least direct gap lies at Γ. Here k is in the reciprocal axes of the conventional cell."]}, "run_times": {"relaxation_and_ground_state": ["r²SCAN+rVV10 single point (18 atoms, 3×3×3 k-mesh, spin-polarised): 8 s on 16 vCPUs (AMD EPYC).", "r²SCAN+rVV10 relaxation, 2 runs (18 atoms): 12 s (3×3×3 k-mesh, 9 steps) and 12 s (100 k-points, 2 steps) on 16 vCPUs (AMD EPYC).", "r²SCAN+rVV10 single point with band energies, 2 runs (18 atoms, 3×3×3 k-mesh): 7 s (bands at 28 k-points) and 10 s (bands at 74 k-points) on 16 vCPUs (AMD EPYC).", "Together these used 13 vCPU-minutes."]}}